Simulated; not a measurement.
{"series": "Sb through openings in monolayer 1H-MoSe₂", "what_changes": "the opening", "about": "These values are gathered from the members' own records, and the series may have further members that aren't given here. A pair of members is compared in the methods that have both. The methods disagree on it if two put it in opposite orders, each by more than any stated margin, and it's otherwise too close to tell if one is within that margin. Signs are counted likewise. A percentage is null where the mean size is within the margin. Agreement between methods doesn't show that they're right.", "quantities": [{"quantity": "the barrier for one neutral atom to pass through, from where it lands on the upper face (0 where it falls into the opening; a low one can hide a deep trap, as it leaves out the energy to get away), in eV", "methods_and_checks": ["Plane-wave PAW DFT in our DFT code, on a neutral, free-standing sheet. r²SCAN+rVV10 (in TaS₂ and NbS₂, rev-vdW-DF2) relaxed the minima and paths, which the learned potential PET-MAD-S 1.6 proposed, and the other functionals are single points at its structures. The barriers are unchecked, as we found no measured one for a metal's passage through a known opening. Against related measurements, mostly on supported sheets or bulk crystals, r²SCAN+rVV10 missed two of our marks. Taking a top under the free atom's energy plus 0.3 eV as passable, it gave 4 of 5 reported outcomes (3 of them inferred with DFT's help), but not the only one that was blocked, Au at bilayer silica. For K on graphene it gave a binding 46% (0.46 eV) stronger, and a height just over 7% lower, than those on graphite, against marks of 25% and 7%. It met our marks on 6 bond lengths in graphene's holes (1.2% off on average; 4 are EXAFS fits of N-doped carbon powders) and on adatoms' sites and magnetism (5 of 6 right, but not Co's site). The search can miss a lower path or minimum. A second one, with other random starts and twice the effort, moved 5 of 58 random cases' barriers by over 0.1 eV: one down by 0.4 eV (53%), and four up by 8 to 14%. Another learned potential led DFT to a barrier over 0.1 eV lower in 2 of 27 (by 4 to 5%), and to such a deeper minimum in 1 of 28 (by 7% of its binding). Cells about twice as large moved 10 barriers by 0.05 eV on average (1.5% of their mean, but 45% of the smallest), and their binding energies by up to 7%, though the cases that depend most on the k-mesh weren't among them. In 4 cases VASP, on the same structures, differed by up to 0.02 eV in the barrier (at most 8%) and up to 0.13 eV in the binding energy (29% of that one)."], "members": [{"member": "O in place of one Se of the upper face", "note": "In r²SCAN+rVV10 the cell's moment is 3 μB at the upper landing and 1 at the top, so the barrier assumes that the spin changes freely on the way.", "r²SCAN+rVV10": 4.55, "HSE06+rVV10": 3.99, "rev-vdW-DF2": 4.27, "RPBE": 4.59}, {"member": "no defect", "note": "In r²SCAN+rVV10 the cell's moment is 3 μB at the upper landing and 1 at the top, so the barrier assumes that the spin changes freely on the way.", "r²SCAN+rVV10": 4.6, "HSE06+rVV10": 4.1, "rev-vdW-DF2": 4.32, "RPBE": 4.86}, {"member": "one Mo vacancy", "note": "A trap lies on the path, out of which the atom has to climb about 2.5 eV in r²SCAN+rVV10, more than the barrier from above. In r²SCAN+rVV10 the cell's moment is 3 μB at the upper landing and 1 at the top, so the barrier assumes that the spin changes freely on the way. In r²SCAN+rVV10 the opening holds the atom 3.8 eV more tightly than the perfect sheet does, so getting away costs more than passing. The top is a crossing of two electronic states, and not a smooth saddle. Other functionals would put that crossing elsewhere, so their single points there are probably too low.", "r²SCAN+rVV10": 1.15, "HSE06+rVV10": 1.09, "rev-vdW-DF2": 1.06, "RPBE": 1.21}, {"member": "one Se vacancy in the upper face", "r²SCAN+rVV10": 6.7, "HSE06+rVV10": 6.52, "rev-vdW-DF2": 6.51, "RPBE": 6.42}, {"member": "two Se vacancies, one in each face and as close as they can be", "note": "In r²SCAN+rVV10 the opening holds the atom 2.7 eV more tightly than the perfect sheet does, so getting away costs more than passing.", "r²SCAN+rVV10": 2.1, "HSE06+rVV10": 1.84, "rev-vdW-DF2": 2.17, "RPBE": 2.3}, {"member": "a vacancy of one Mo and three of its Se neighbours (cut from the upper face)", "note": "In r²SCAN+rVV10 the opening holds the atom 2.5 eV more tightly than the perfect sheet does, so getting away costs more than passing.", "r²SCAN+rVV10": 0.96, "HSE06+rVV10": 1.02, "rev-vdW-DF2": 0.96, "RPBE": 0.81}, {"member": "two neighbouring empty Se columns", "note": "In r²SCAN+rVV10 the opening holds the atom 3.1 eV more tightly than the perfect sheet does, so getting away costs more than passing.", "r²SCAN+rVV10": 1.36, "HSE06+rVV10": 0.89, "rev-vdW-DF2": 1.43, "RPBE": 1.77}, {"member": "a vacancy of one Mo and all its six Se neighbours", "note": "From above the atom relaxes as far as it does from below, so no barrier was found on the way in. What holds it back is the depth of its minimum. In r²SCAN+rVV10 the opening holds the atom 6.0 eV more tightly than the perfect sheet does, so getting away costs more than passing. ", "r²SCAN+rVV10": 0.0}], "agreement": {"margin": 0.1, "all methods": {"on_each_member's_sign": {"agree": 7, "disagree": 0}, "on_each_pair's_order": {"agree": 17, "disagree": 2, "too_close_to_tell": 2}}, "HSE06+rVV10 against r²SCAN+rVV10": {"on_each_member's_sign": {"agree": 7, "disagree": 0}, "on_each_pair's_order": {"agree": 17, "disagree": 2, "too_close_to_tell": 2}, "mean_difference": -0.281, "mean_absolute_difference_as_percent_of_the_mean_size": 9.8, "mean_absolute_difference_in_changes_between_members_as_percent_of_their_mean_size": 11.1}, "rev-vdW-DF2 against r²SCAN+rVV10": {"on_each_member's_sign": {"agree": 7, "disagree": 0}, "on_each_pair's_order": {"agree": 19, "disagree": 0, "too_close_to_tell": 2}, "mean_difference": -0.1, "mean_absolute_difference_as_percent_of_the_mean_size": 4.6, "mean_absolute_difference_in_changes_between_members_as_percent_of_their_mean_size": 7.1}, "RPBE against r²SCAN+rVV10": {"on_each_member's_sign": {"agree": 7, "disagree": 0}, "on_each_pair's_order": {"agree": 20, "disagree": 0, "too_close_to_tell": 1}, "mean_difference": 0.0771, "mean_absolute_difference_as_percent_of_the_mean_size": 6.5, "mean_absolute_difference_in_changes_between_members_as_percent_of_their_mean_size": 11.2}}}, {"quantity": "the atom's binding energy in the deepest minimum that was found at the opening with the sheet's atoms in their places, from the free atom (positive where it binds), in eV", "methods_and_checks": ["Plane-wave PAW DFT in our DFT code, on a neutral, free-standing sheet. r²SCAN+rVV10 (in TaS₂ and NbS₂, rev-vdW-DF2) relaxed the minima and paths, which the learned potential PET-MAD-S 1.6 proposed, and the other functionals are single points at its structures. The barriers are unchecked, as we found no measured one for a metal's passage through a known opening. Against related measurements, mostly on supported sheets or bulk crystals, r²SCAN+rVV10 missed two of our marks. Taking a top under the free atom's energy plus 0.3 eV as passable, it gave 4 of 5 reported outcomes (3 of them inferred with DFT's help), but not the only one that was blocked, Au at bilayer silica. For K on graphene it gave a binding 46% (0.46 eV) stronger, and a height just over 7% lower, than those on graphite, against marks of 25% and 7%. It met our marks on 6 bond lengths in graphene's holes (1.2% off on average; 4 are EXAFS fits of N-doped carbon powders) and on adatoms' sites and magnetism (5 of 6 right, but not Co's site). The search can miss a lower path or minimum. A second one, with other random starts and twice the effort, moved 5 of 58 random cases' barriers by over 0.1 eV: one down by 0.4 eV (53%), and four up by 8 to 14%. Another learned potential led DFT to a barrier over 0.1 eV lower in 2 of 27 (by 4 to 5%), and to such a deeper minimum in 1 of 28 (by 7% of its binding). Cells about twice as large moved 10 barriers by 0.05 eV on average (1.5% of their mean, but 45% of the smallest), and their binding energies by up to 7%, though the cases that depend most on the k-mesh weren't among them. In 4 cases VASP, on the same structures, differed by up to 0.02 eV in the barrier (at most 8%) and up to 0.13 eV in the binding energy (29% of that one)."], "members": [{"member": "O in place of one Se of the upper face", "r²SCAN+rVV10": 0.44, "HSE06+rVV10": 0.5, "rev-vdW-DF2": 0.5, "RPBE": -0.1}, {"member": "no defect", "r²SCAN+rVV10": 0.29, "HSE06+rVV10": 0.34, "rev-vdW-DF2": 0.35, "RPBE": -0.07}, {"member": "one Mo vacancy", "note": "The top is a crossing of two electronic states, and not a smooth saddle. Other functionals would put that crossing elsewhere, so their single points there are probably too low.", "r²SCAN+rVV10": 4.11, "HSE06+rVV10": 4.95, "rev-vdW-DF2": 4.1, "RPBE": 3.09}, {"member": "one Se vacancy in the upper face", "r²SCAN+rVV10": 3.49, "HSE06+rVV10": 3.99, "rev-vdW-DF2": 3.58, "RPBE": 2.57}, {"member": "two Se vacancies, one in each face and as close as they can be", "r²SCAN+rVV10": 2.98, "HSE06+rVV10": 3.45, "rev-vdW-DF2": 3.08, "RPBE": 2.13}, {"member": "a vacancy of one Mo and three of its Se neighbours (cut from the upper face)", "r²SCAN+rVV10": 2.79, "HSE06+rVV10": 3.21, "rev-vdW-DF2": 2.94, "RPBE": 1.98}, {"member": "two neighbouring empty Se columns", "r²SCAN+rVV10": 3.4, "HSE06+rVV10": 3.78, "rev-vdW-DF2": 3.59, "RPBE": 2.64}, {"member": "a vacancy of one Mo and all its six Se neighbours", "r²SCAN+rVV10": 6.28, "HSE06+rVV10": 6.25, "rev-vdW-DF2": 6.48, "RPBE": 5.68}], "agreement": {"margin": 0.1, "all methods": {"on_each_member's_sign": {"disagree": 0, "too_close_to_tell": 2}, "on_each_pair's_order": {"agree": 26, "disagree": 0, "too_close_to_tell": 2}}, "HSE06+rVV10 against r²SCAN+rVV10": {"on_each_member's_sign": {"agree": 8, "disagree": 0}, "on_each_pair's_order": {"agree": 27, "disagree": 0, "too_close_to_tell": 1}, "mean_difference": 0.336, "mean_absolute_difference_as_percent_of_the_mean_size": 11.6, "mean_absolute_difference_in_changes_between_members_as_percent_of_their_mean_size": 15.3}, "rev-vdW-DF2 against r²SCAN+rVV10": {"on_each_member's_sign": {"agree": 8, "disagree": 0}, "on_each_pair's_order": {"agree": 27, "disagree": 0, "too_close_to_tell": 1}, "mean_difference": 0.105, "mean_absolute_difference_as_percent_of_the_mean_size": 3.6, "mean_absolute_difference_in_changes_between_members_as_percent_of_their_mean_size": 3.8}, "RPBE against r²SCAN+rVV10": {"on_each_member's_sign": {"disagree": 0, "too_close_to_tell": 2}, "on_each_pair's_order": {"agree": 26, "disagree": 0, "too_close_to_tell": 2}, "mean_difference": -0.733, "mean_absolute_difference_as_percent_of_the_mean_size": 24.6, "mean_absolute_difference_in_changes_between_members_as_percent_of_their_mean_size": 11.7}}}]}